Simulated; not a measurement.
{"formula": "SbPO4", "space_group": "P2_1/m", "property": "point defect", "of": {"defect": "interstitial O"}, "method": {"name": "DD-RSH-CAM supercell at one k-point, with the atoms held where r²SCAN+rVV10 left them after a search in PBEsol, and corrected for its size", "program": "VASP 6.6.1, with our DFT code for the band gap and the permittivities, and pydefect 0.10.1 for the correction", "known_error": "This sort of defect wasn't checked systematically, but donors' levels deeper than 0.1 eV were 0.4 eV from measured ones on average, and anion vacancies' 0.2 eV."}, "notes": ["Charges from +2 to −2 were calculated, in a supercell of 48 atoms whose images lie 9.5 Å apart. There, at one mean-value k-point, away from Γ, VASP relaxed 16 defect structures with PBEsol, and then, with r²SCAN+rVV10, the best at each charge that the defect held. A relaxation stops, often at its first step in the second functional, once it is predicted to gain under 4 meV more in the first or 8 meV in the second, and that gain is counted. One that runs out of steps may have up to 50 meV left. The size correction (after Kumagai and Oba) uses a static permittivity of 6 to 33 by axis.", "VASP then ran DD-RSH-CAM on six of the defect's structures and on the perfect cell, with the atoms held. Those are the states that were stable in r²SCAN or might become so, and the hybrid hasn't tested any other charge. The valence-band top is the perfect cell's highest level, moved by r²SCAN's step from its k-point to the true top, and the gap of 6.9 eV is DD-RSH-CAM's by our DFT code. These values leave out spin–orbit coupling, which narrows the ground state's gap by 0.03 eV. DD-RSH-CAM's share of exact exchange falls from 100% at short range to 28% at long range, which is the inverse of the crystal's electronic permittivity, and is half way between at 0.4 Å.", "Only its likeliest places were calculated, so a lower one may have been missed. Only the nearest neighbours are listed, so longer bonds may be left out.", "In our tests on nine oxides of Zn, Cd or main-group metals, DD-RSH-CAM's gap was always wider than the measured one, by 0.7 eV on average. So this gap may be too wide, and levels may lie nearer one edge or both than is given.", "The remaining notes are on the crystal's structure and ground state.", "The gap in r²SCAN+rVV10 is typically 20 to 30% too narrow, by our tests."], "caution": "Some of these results are doubtful; see the notes after them.", "structure": {"cell": {"a": 4.728, "b": 6.761, "c": 5.069, "beta": 94.91}, "sites": [["Sb", "2e", 0.2044, 0.25, 0.1733], ["P", "2e", 0.7227, 0.25, 0.6083], ["O", "2e", 0.3948, 0.25, 0.5523], ["O", "2e", 0.8277, 0.25, 0.3251], ["O", "4f", 0.1758, 0.5698, 0.2301]], "relaxed_in": "r²SCAN+rVV10", "starting_structure": "a calculated one from the Materials Project"}, "values": {"host_band_gap_eV": 6.86, "stable_charges": null, "transition_levels": [{"charges": "+2/0", "above_valence_band_eV": 1.49, "below_conduction_band_eV": 5.38}, {"charges": "0/-2", "above_valence_band_eV": null, "below_conduction_band_eV": null}]}, "ground_state": {"method": "r²SCAN+rVV10", "program": "our DFT code", "energy_above_hull_meV_per_atom": 0, "magnetic_order": "none"}, "notes_on_the_results": {"notes": ["The study in r²SCAN has these doubts. At a charge of −2 the search missed a lower structure, that of the next charge, so its energy and levels aren't settled. That charge may be the lowest in mid-gap, so the energy there isn't settled. The hybrid ran only on its structures, so a level beside a charge of −2 isn't settled here either.", "As the Fermi level rises through the gap, the defect's charge seems to go from +2 to 0, then −2. (+2/0) lies 1.49 eV above the valence-band top and 5.38 eV below the conduction-band bottom. It takes more than one electron at once (negative U), and there the charge +1 lies 0.13 eV higher. (0/−2) isn't settled, and came out 3.66 eV above the valence-band top and 3.20 eV below the conduction-band bottom. It takes more than one electron at once (negative U), and there the charge −1 lies 0.14 eV higher.", "Counting from the valence-band top, the study from r²SCAN+rVV10's energies, in HSE06's gap of 5.5 eV, has (+2/0) at 0.69 eV; (0/−1) at 2.36 eV; (−1/−2) at 2.46 eV. That puts (+2/0) 4.77 eV, (0/−1) 3.11 eV and (−1/−2) 3.00 eV below HSE06's conduction-band bottom. Not all of that study's levels are settled.", "At a charge of −2, it has 1 P at 1.71 Å and 1 Sb at 2.15 Å, and one O atom has moved 0.7 Å away from it. At a charge of 0, it has 1 Sb at 1.78 Å. At a charge of +2, it has 1 O at 1.47 Å, and 2 O atoms have moved 0.6 to 0.7 Å off their sites.", "At a charge of +2, DD-RSH-CAM leaves a force of 2.3 eV/Å, net of any in the perfect cell, on an atom, so that state might gain up to some tenths of an eV by relaxing.", "At a charge of +2 at least one starting structure didn't settle, or rearranged the whole cell, and is left out."]}, "run_times": {"this_property": ["Our DFT code, r²SCAN DFPT permittivity and Born charges with their ground state (12 atoms, 60 k-points, further k-points of its own for the field's response): 14 s on 16 vCPUs (AMD EPYC).", "Our DFT code, RPA@r²SCAN dielectric matrix at one q-point with its ground state (12 atoms, 4 k-points, 673 empty bands, 150 eV screening cutoff): 13 s on 16 vCPUs (AMD EPYC).", "Our DFT code, DD-RSH-CAM single point (12 atoms, 45 k-points): 33 s on 16 vCPUs (AMD EPYC).", "Our DFT code, DD-RSH-CAM's screened stand-in single point with band energies (12 atoms, 45 k-points, bands at 6 k-points): 67 s on 16 vCPUs (AMD EPYC).", "Our DFT code, r²SCAN single point, 2 runs (12 atoms): 7 s (60 k-points) and 16 s (240 k-points) on 4 vCPUs (AMD EPYC).", "Our DFT code, r²SCAN single point with band energies (12 atoms, 60 k-points, bands at 128 k-points): 8 s on 16 vCPUs (AMD EPYC).", "Our DFT code, r²SCAN single point with band energies, 2 runs (12 atoms): 8 s (108 k-points, bands at 4 k-points) and 10 s (60 k-points, bands at 29 k-points) on 4 vCPUs (AMD EPYC).", "Our DFT code, HSE06 single point with band energies (12 atoms, 45 k-points, bands at 6 k-points): 54 s on 16 vCPUs (AMD EPYC).", "Our DFT code, r²SCAN DFPT Γ-point phonons, permittivity and Born charges with their ground state (12 atoms, 60 k-points, further k-points of its own for the field's response): 22 s on 16 vCPUs (AMD EPYC).", "pydefect, finite-size charge corrections, 29 runs: 1 to 5 s each on 4 vCPUs, summing to 72 s.", "Its runs, timed or not, include those on the perfect crystal, and the semilocal search for the defect's structures."]}}